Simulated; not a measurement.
{"formula": "TiNiIrAl", "space_group": "F-43m", "property": "magnetic ground state among collinear orders", "method": {"name": "r²SCAN", "program": "dft", "known_error": "On insulators without a U in our tests, it told rightly whether a magnet has a net moment or is an antiferromagnet in 124 of 135, missed measured ordered moments by 0.4 μB on average, and gave an order to 9 of 22 that really have none. Its competing phases and elements may have used one too. Put on one zero, their energies agreed within 0.13 meV per atom in nine of ten, but about one magnetic run in fifty ended in another state."}, "notes": ["The moments are spins alone, and a site's is that within a sphere whose radius is about 0.4 of its atom's shortest bond.", "The values with spin–orbit coupling rest on a further run, with no atom moved and the spins started along c. All the others leave it out."], "caution": "Some of these results are doubtful; see the notes after them.", "structure": {"cell": {"a": 6.001}, "sites": [["Ti", "4a", 0, 0, 0], ["Ni", "4c", 0.25, 0.25, 0.25], ["Ir", "4d", 0.75, 0.75, 0.75], ["Al", "4b", 0.5, 0.5, 0.5]], "relaxed_in": "r²SCAN", "starting_structure": "a calculated one from the Open Quantum Materials Database"}, "values": {"magnetic_order": "antiferromagnetic", "kind_of_order_is_decided_in_this_method": true, "net_moment_μB_per_formula_unit": 0.0, "site_moments_μB": {"Ti": [0.08, -0.08], "Ni": [0.75, -0.75]}, "with_spin_orbit": {"sizes_of_spin_moments_μB": {"Ni": 0.74}}, "without_it_on_the_same_k_points": {"sizes_of_spin_moments_μB": {"Ni": 0.74}}, "list_of_orders": [{"order": "the ground state's order (spins opposed in half of the Ni–Ni pairs at 4.24 Å)", "energy_meV_per_magnetic_atom": -88}, {"order": "parallel spins (0.2 μB on Ni)", "energy_meV_per_magnetic_atom": 0}, {"order": "no moments", "energy_meV_per_magnetic_atom": 5.5}]}, "ground_state": {"method": "r²SCAN", "program": "dft", "energy_above_hull_meV_per_atom": 0}, "notes_on_the_results": {"notes": ["By their coarse meshes of k-points, the list's energies can be several meV off.", "Spins are opposed in half of the Ni–Ni pairs at 4.24 Å and in all at 6.00 Å. The spins form alternating (111) layers, 3.5 Å apart.", "This is the lowest state found from six collinear starts. The list's distances and energies, per Ni, are from rougher runs with fewer k-points, on the structure relaxed from parallel spins. With the full k-points, and relaxed only where that promised a gain, this state lies 86 meV per Ni below the state without moments. Relaxing this order promised next to no gain, so its structure is the one to which the parallel start relaxed. In the list, the states at 0 and +5.5 are metals.", "Calculated moments can open a gap as narrow as this crystal's in one that is really a metal, as r²SCAN's do in TaSe₂, though a real gap may also be wider."]}}